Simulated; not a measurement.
{"material": "amorphous SiO₂/largely crystalline HfO₂ with an oxide layer of 75% Sc and 25% Sm", "family": "dipole layers between amorphous silica and largely crystalline hafnia", "design": {"dopant": "Sm", "codopant": "Sc", "share": 75}, "added_cations_1e14_per_cm2": {"Sc": 5.44, "Sm": 1.81}, "method": "Learned potentials made this structure. NEP89 quenched the two films, and PET-MAD relaxed them, and then, with every mass set to 25 u, melted the middle of the stack at 5000 K, held it at 3200 K for 4.5 ps, cooled it to 1400 K in 9 ps and then to 100 K, and relaxed it. r²SCAN in our DFT code at 500 eV (PAW, Γ point, dipole correction) then relaxed it for up to 12 steps, towards 0.12 eV/Å. Atoms tagged 0 stayed where the potentials put them, and those tagged 2 moved as one body. The undoped stacks' and crystalline oxides' values were calculated beforehand in our DFT code, with the same PAW files. A threshold shift is the vacuum step of a blank, which is the same stack with a layer of HfO₂, less this stack's. The learned potential is poor for open 4f shells, so it melted Y in place of Sm, and only the DFT relaxation tells the two apart. There Sm is trivalent, with its 4f electrons held in the core, so their levels are left out of the gap.", "check_against_measurements": "This method missed its check: for six elements, differences between mean shifts were 0.32 V off, where 0.25 was allowed and predicting no change gives 0.44. That supports a large change's direction, and not its size. The other quantities are unchecked. Measured with Sc alone, in other stacks: −0.05 V for a whole film of its oxide, with fixed charge taken out (Adachi et al., ECS Transactions 11(4), 157, 2007). No measured shift was compared for Sm.", "limits": "There is no silicon channel, gate metal or fixed charge, and the layer was put at the interface by hand. The potentials have no explicit long-range electrostatics. PET-MAD's energies favour large dipoles more than r²SCAN's do, so it probably exaggerates differences between layers. The slab's free faces can set its gap. The melt's height is fixed by an assumed volume for each oxide, which the added thickness mostly repeats.", "note": "This is one small glass. Its step scatters from glass to glass by 0.6 to 1.2 V, depending on the layer, so only the mean of many is a prediction. A state's shares are as our DFT code divides it among the atoms, and another division would give other shares.", "caution": "Some of these results are doubtful; see the notes after them.", "zero_of_the_shifts": "The blank only adds HfO₂ to HfO₂, which should shift nothing, yet its vacuum step lies 0.26 ± 0.05 V from that of the stack with no layer, for an unknown cause. So the zero of these shifts is unsure by about that much, and those from the blank were mostly more negative than the measured ones. This layer's mean shift is negative from the blank and positive from the stack with no layer, so the calculation doesn't show which way it moves a threshold.", "threshold_shift_of_all_cells_V": {"mean": -0.193, "standard_error": 0.064, "cells": 128, "mean_from_the_stack_with_no_layer": 0.072}, "r2SCAN": {"vacuum_step_hafnia_less_silica_eV": -2.136, "slab_gap_eV": 3.939, "highest_filled_state_shares": {"O": 0.94, "Si": 0.01, "Hf": 0.0, "Sc": 0.01, "Sm": 0.03}, "lowest_empty_state_shares": {"O": 0.4, "Si": 0.0, "Hf": 0.59, "Sc": 0.01, "Sm": 0.0}, "threshold_shift_V": 0.577, "largest_force_left_eV_per_angstrom": 0.11, "dopants": {"Sc": {"effective_coordination_number": 4.37, "oxygen_bond_angstrom": 2.046, "share_of_its_oxygens_on_Si": 0.6, "share_of_its_oxygens_on_Hf": 0.3}, "Sm": {"effective_coordination_number": 5.17, "oxygen_bond_angstrom": 2.298, "share_of_its_oxygens_on_Si": 0.45, "share_of_its_oxygens_on_Hf": 0.36}}, "Si_O_Si_bridges": 40, "oxygens_on_one_Si": 16, "O_O_bonds": 0}, "structure_from_the_learned_potentials": {"cell_angstrom": [10.5, 10.5, 29.0], "elements": "O O Si O O O O Si Si O O Si O O O Si O O Si Si Si O O Si O O O Si O O Si Si O O O O O Si Si O O O Si Si O O Si O O Si O O O O O O O O O Si O Si Si O O O O Si Si O O Si O Hf O Hf O Hf Hf O O Hf Hf O O O O Hf O O O O O O O Hf O Hf O Hf O Hf O O Hf O O Hf O O O Hf O Hf O O O O O Hf O O O Hf O O O O Hf Hf O Hf Hf Hf O O O Hf O O O O O Hf Sc Sc O Sm Sc O O O O O O O O Sc Sc Sm Sc O O O", "tags": "01110100010100111001001000001100110001001010111011101010000110101111011111221112112122221122211211111212211122222222111112111212122112122221122211111111111111111111", "positions_angstrom": [[2.293, 9.936, 7.345], [7.836, 0.596, 10.142], [5.083, 7.355, 11.808], [0.423, 4.409, 11.724], [10.026, 10.475, 7.55], [8.86, 6.031, 11.845], [7.614, 9.796, 6.241], [3.198, 8.731, 6.75], [0.568, 2.601, 8.818], [5.395, 3.84, 12.959], [9.346, 1.275, 5.453], [4.888, 10.363, 12.363], [1.461, 1.271, 8.826], [9.196, 4.045, 5.584], [3.215, 4.155, 14.126], [5.248, 5.465, 9.499], [6.694, 7.494, 11.955], [6.15, 9.936, 8.397], [1.002, 10.329, 8.244], [6.482, 0.267, 14.945], [3.392, 6.002, 7.627], [3.493, 7.612, 7.903], [5.72, 1.62, 15.285], [0.441, 7.893, 5.95], [5.853, 1.203, 6.435], [0.282, 7.858, 7.592], [1.754, 5.787, 7.693], [6.083, 5.442, 6.892], [8.436, 7.782, 13.898], [5.359, 0.268, 10.86], [0.398, 6.431, 8.402], [9.341, 2.633, 6.374], [6.153, 4.596, 10.487], [3.125, 4.548, 11.486], [2.081, 8.043, 5.678], [0.166, 2.857, 7.276], [4.703, 9.292, 6.269], [1.773, 3.687, 11.132], [6.062, 10.117, 6.78], [10.09, 9.16, 5.369], [0.279, 1.536, 14.195], [6.029, 2.026, 8.896], [1.272, 6.323, 16.532], [9.2, 10.286, 6.145], [9.214, 8.542, 11.401], [1.48, 3.727, 9.517], [0.03, 9.469, 11.084], [9.614, 5.577, 7.806], [8.084, 4.198, 14.043], [4.01, 4.71, 12.859], [9.707, 2.429, 9.721], [6.267, 6.156, 8.335], [4.348, 6.367, 12.919], [4.55, 5.86, 6.425], [1.278, 9.345, 12.096], [10.116, 6.56, 5.438], [7.469, 5.895, 6.119], [5.995, 3.833, 6.896], [8.076, 2.392, 7.353], [6.318, 0.564, 9.585], [4.318, 8.776, 12.211], [9.087, 5.544, 6.23], [8.962, 1.534, 10.835], [3.85, 4.76, 8.596], [10.282, 6.122, 15.987], [0.823, 6.811, 12.636], [4.704, 6.784, 10.353], [0.032, 5.962, 11.565], [6.465, 2.39, 7.378], [6.093, 10.223, 13.434], [0.328, 6.474, 10.008], [8.302, 7.533, 12.317], [4.77, 2.171, 17.986], [8.058, 0.791, 19.555], [4.627, 0.527, 21.622], [8.119, 1.788, 23.2], [2.856, 7.188, 19.782], [4.617, 6.036, 19.432], [2.973, 3.224, 17.896], [6.365, 2.94, 23.629], [0.966, 2.284, 17.92], [6.306, 8.759, 18.092], [9.865, 4.374, 22.098], [2.856, 1.929, 19.55], [4.627, 5.776, 21.616], [9.872, 0.498, 23.575], [1.116, 0.532, 21.617], [4.621, 7.036, 23.198], [2.33, 6.915, 15.531], [6.448, 7.192, 19.516], [9.875, 8.189, 23.628], [8.123, 8.504, 21.814], [4.624, 8.503, 21.809], [6.317, 9.883, 19.892], [6.409, 4.692, 19.953], [4.62, 1.789, 23.201], [4.526, 9.961, 18.005], [1.203, 5.958, 19.499], [6.344, 1.951, 19.924], [6.31, 3.36, 18.436], [10.117, 9.366, 16.275], [1.117, 1.789, 23.199], [9.952, 4.629, 19.698], [1.116, 3.256, 21.808], [1.118, 7.04, 23.194], [2.909, 9.899, 20.021], [8.112, 0.49, 14.843], [9.679, 3.25, 18.138], [6.376, 0.498, 23.572], [4.619, 3.25, 21.806], [2.869, 5.747, 23.56], [9.872, 9.626, 22.101], [8.115, 5.782, 21.617], [2.868, 4.37, 22.095], [8.117, 3.255, 21.81], [1.111, 5.78, 21.614], [6.438, 9.457, 15.983], [4.575, 7.484, 17.93], [1.307, 10.029, 18.055], [9.866, 8.76, 18.206], [1.2, 7.443, 17.829], [2.869, 8.187, 23.626], [4.645, 4.638, 17.978], [4.615, 0.804, 19.523], [2.117, 9.979, 14.56], [6.37, 5.747, 23.574], [9.856, 7.151, 19.541], [6.369, 8.188, 23.631], [2.953, 8.675, 18.403], [6.375, 9.622, 22.103], [8.127, 0.531, 21.619], [1.093, 0.889, 19.556], [8.127, 6.114, 19.333], [6.368, 4.373, 22.1], [7.968, 4.766, 17.768], [9.867, 2.94, 23.628], [2.869, 0.497, 23.568], [8.121, 7.036, 23.202], [2.868, 2.938, 23.626], [2.795, 4.641, 19.902], [9.93, 9.895, 19.936], [1.122, 8.506, 21.804], [9.866, 5.748, 23.57], [2.872, 9.622, 22.101], [7.213, 4.147, 12.154], [4.064, 2.384, 14.492], [9.796, 1.903, 19.732], [2.3, 7.98, 13.626], [8.992, 2.298, 14.26], [8.334, 2.42, 12.055], [0.637, 9.442, 9.59], [10.048, 0.501, 11.489], [2.868, 2.25, 16.132], [7.96, 2.198, 18.017], [8.127, 7.569, 17.498], [8.124, 9.944, 18.09], [3.801, 0.875, 12.993], [8.421, 8.922, 15.496], [8.689, 5.058, 15.706], [1.145, 0.654, 16.005], [1.57, 0.702, 12.869], [9.527, 3.298, 16.082], [1.613, 5.021, 17.564], [1.857, 2.219, 11.699]]}, "structure_after_r2SCAN": {"cell_angstrom": [10.5, 10.5, 29.0], "elements": "O O Si O O O O Si Si O O Si O O O Si O O Si Si Si O O Si O O O Si O O Si Si O O O O O Si Si O O O Si Si O O Si O O Si O O O O O O O O O Si O Si Si O O O O Si Si O O Si O Hf O Hf O Hf Hf O O Hf Hf O O O O Hf O O O O O O O Hf O Hf O Hf O Hf O O Hf O O Hf O O O Hf O Hf O O O O O Hf O O O Hf O O O O Hf Hf O Hf Hf Hf O O O Hf O O O O O Hf Sc Sc O Sm Sc O O O O O O O O Sc Sc Sm Sc O O O", "tags": "01110100010100111001001000001100110001001010111011101010000110101111011111221112112122221122211211111212211122222222111112111212122112122221122211111111111111111111", "positions_angstrom": [[2.293, 9.936, 7.345], [7.855, 0.575, 10.092], [5.147, 7.35, 11.736], [0.483, 4.373, 11.711], [10.026, 10.475, 7.55], [8.873, 5.968, 11.742], [7.614, 9.796, 6.241], [3.198, 8.731, 6.75], [0.568, 2.601, 8.818], [5.397, 3.78, 12.897], [9.346, 1.275, 5.453], [4.965, 10.356, 12.299], [1.461, 1.271, 8.826], [9.196, 4.045, 5.584], [3.239, 4.181, 14.041], [5.232, 5.467, 9.474], [6.749, 7.48, 11.84], [6.15, 9.936, 8.397], [1.002, 10.329, 8.244], [6.626, 0.284, 14.796], [3.392, 6.002, 7.627], [3.493, 7.612, 7.903], [5.903, 1.662, 15.122], [0.441, 7.893, 5.95], [5.853, 1.203, 6.435], [0.282, 7.858, 7.592], [1.754, 5.787, 7.693], [6.083, 5.442, 6.892], [8.442, 7.607, 13.834], [5.364, 0.264, 10.796], [0.398, 6.431, 8.402], [9.341, 2.633, 6.374], [6.13, 4.602, 10.466], [3.158, 4.617, 11.414], [2.081, 8.043, 5.678], [0.166, 2.857, 7.276], [4.703, 9.292, 6.269], [1.838, 3.704, 11.064], [6.062, 10.117, 6.78], [10.09, 9.16, 5.369], [0.331, 1.592, 13.922], [6.029, 2.026, 8.896], [1.406, 6.311, 16.36], [9.2, 10.286, 6.145], [9.226, 8.526, 11.374], [1.486, 3.748, 9.47], [0.031, 9.45, 11.033], [9.614, 5.577, 7.806], [8.091, 4.214, 13.932], [4.05, 4.716, 12.782], [9.705, 2.459, 9.711], [6.267, 6.156, 8.335], [4.468, 6.345, 12.859], [4.55, 5.86, 6.425], [1.304, 9.332, 12.0], [10.116, 6.56, 5.438], [7.469, 5.895, 6.119], [5.995, 3.833, 6.896], [8.076, 2.392, 7.353], [6.333, 0.567, 9.552], [4.405, 8.771, 12.168], [9.087, 5.544, 6.23], [8.968, 1.516, 10.783], [3.85, 4.76, 8.596], [10.443, 6.146, 15.756], [0.766, 6.792, 12.628], [4.694, 6.8, 10.303], [0.051, 5.913, 11.534], [6.465, 2.39, 7.378], [6.232, 10.241, 13.293], [0.362, 6.46, 10.004], [8.336, 7.464, 12.238], [4.9, 2.169, 17.76], [8.188, 0.792, 19.303], [4.757, 0.538, 21.375], [8.249, 1.8, 22.954], [2.984, 7.193, 19.538], [4.744, 6.036, 19.185], [3.101, 3.229, 17.694], [6.495, 2.951, 23.382], [1.098, 2.318, 17.749], [6.415, 8.755, 17.868], [9.995, 4.385, 21.851], [2.99, 1.923, 19.332], [4.757, 5.788, 21.369], [10.002, 0.509, 23.328], [1.246, 0.543, 21.37], [4.751, 7.047, 22.951], [2.567, 6.921, 15.494], [6.573, 7.197, 19.294], [10.005, 8.2, 23.381], [8.253, 8.516, 21.567], [4.754, 8.514, 21.562], [6.445, 9.89, 19.646], [6.54, 4.692, 19.704], [4.75, 1.8, 22.954], [4.64, 9.958, 17.763], [1.322, 5.965, 19.284], [6.479, 1.956, 19.677], [6.442, 3.345, 18.186], [10.241, 9.276, 16.054], [1.247, 1.8, 22.952], [10.069, 4.639, 19.493], [1.246, 3.267, 21.561], [1.248, 7.051, 22.947], [3.045, 9.894, 19.774], [8.26, 0.463, 14.71], [9.804, 3.275, 17.926], [6.506, 0.509, 23.325], [4.749, 3.262, 21.559], [2.999, 5.758, 23.313], [10.002, 9.637, 21.854], [8.245, 5.793, 21.37], [2.998, 4.381, 21.848], [8.247, 3.266, 21.563], [1.241, 5.791, 21.367], [6.525, 9.463, 15.804], [4.709, 7.479, 17.706], [1.395, 10.007, 17.86], [9.994, 8.748, 17.995], [1.288, 7.425, 17.65], [2.999, 8.198, 23.379], [4.771, 4.642, 17.737], [4.741, 0.802, 19.275], [2.204, 10.024, 14.408], [6.5, 5.758, 23.327], [9.96, 7.158, 19.337], [6.499, 8.2, 23.384], [3.069, 8.667, 18.154], [6.505, 9.633, 21.856], [8.257, 0.542, 21.372], [1.214, 0.898, 19.33], [8.242, 6.119, 19.112], [6.498, 4.385, 21.853], [8.116, 4.777, 17.541], [9.997, 2.952, 23.381], [2.999, 0.508, 23.321], [8.251, 7.048, 22.955], [2.998, 2.949, 23.379], [2.93, 4.649, 19.674], [10.043, 9.909, 19.712], [1.252, 8.517, 21.557], [9.996, 5.759, 23.323], [3.002, 9.633, 21.854], [7.224, 4.136, 12.078], [4.212, 2.419, 14.334], [9.908, 1.912, 19.501], [2.397, 7.955, 13.52], [9.048, 2.324, 14.095], [8.327, 2.4, 11.995], [0.641, 9.408, 9.549], [10.068, 0.489, 11.408], [2.996, 2.272, 15.955], [8.097, 2.196, 17.767], [8.239, 7.557, 17.26], [8.261, 9.94, 17.841], [3.899, 0.873, 12.931], [8.514, 8.868, 15.349], [8.815, 5.114, 15.51], [1.149, 0.744, 15.814], [1.668, 0.703, 12.707], [9.676, 3.328, 15.875], [1.708, 5.004, 17.378], [2.016, 2.231, 11.576]]}, "notes_on_the_results": {"known_limit": "Where our DFT code holds a lanthanide's 4f shell in the core, it uses pslibrary's PAW files with an added f projector. That projector was set by agreement with VASP, so a repeat in VASP isn't wholly independent. "}, "run_times": ["melt and quench of 2 cells with the learned potential PET-MAD, 64 runs (164 atoms): 2,531 to 5,647 s each on 4 vCPUs (AMD EPYC, Intel Xeon).", "r²SCAN relaxation in our DFT code, 128 runs (164 atoms): 131 to 772 s each on 16 vCPUs (AMD EPYC, Intel Xeon).", "HSE06 single point in our DFT code, 4 runs (164 atoms): 539 to 1,003 s each on 16 vCPUs (AMD EPYC, Intel Xeon)."]}